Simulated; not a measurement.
{"formula": "Li2ZnN2H2", "space_group": "Pbcn", "property": "spin–orbit splittings at the band edges", "method": {"name": "r²SCAN with spin–orbit coupling", "program": "dft", "known_error": "In our tests on 11 semiconductors with no atom heavier than tellurium, r²SCAN's split-off energies were typically 5% under the measured ones (in Carrier and Wei, arXiv:cond-mat/0403409), while its gaps are usually too narrow, and its spin splittings have had only one test against measurement (Sakano et al., arXiv:1205.3005)."}, "notes": ["The bands, and so the gap, were made self-consistent with spin–orbit coupling, with no atom moved.", "The crystal has an inversion, which with time reversal keeps every level twofold, so no band's spins are split.", "The remaining notes are on the crystal's structure and ground state.", "The gap in r²SCAN is typically 20 to 30% too narrow, by our tests."], "structure": {"cell": {"a": 4.942, "b": 9.539, "c": 5.039}, "sites": [["Li", "4c", 0, 0.0058, 0.25], ["Li", "4c", 0, 0.25, 0.25], ["Zn", "4c", 0, 0.7366, 0.25], ["N", "8d", 0.2314, 0.1377, 0.0049], ["H", "8d", 0.1546, 0.4413, 0.4247]], "relaxed_in": "r²SCAN", "starting_structure": "a guess, made by putting other elements into another crystal's structure, and relaxing or resizing it with learned potentials"}, "values": {"r²SCAN_gap_without_the_coupling_eV": 2.27, "r²SCAN_gap_with_the_coupling_eV": 2.27, "valence_top_at": "Γ", "conduction_bottom_at": "Γ", "valence_spin_splitting_meV": 0, "valence_spin_splitting_coefficient_α_eV_Å": 0, "conduction_spin_splitting_meV": 0, "conduction_spin_splitting_coefficient_α_eV_Å": 0}, "ground_state": {"method": "r²SCAN", "program": "dft", "energy_above_hull_meV_per_atom": 0, "magnetic_order": "none"}, "notes_on_the_results": {"notes": ["Without the coupling, neither edge is a threefold level that lies clear of the other bands, so no split-off energy is given."]}, "run_times": {"this_property": ["r²SCAN+SOC single point with band energies (28 atoms, 48 k-points, with a search for the band edges over many further k-points): 5 s on 16 vCPUs (AMD EPYC)."]}}